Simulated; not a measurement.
{"formula": "SrIn2USe4", "space_group": "P2/m", "property": "band gap", "method": {"name": "HSE06, without phonons or spin–orbit coupling", "program": "dft", "known_error": "We have no test on such magnets, and in our tests on four magnetic dioxides of actinides HSE06 missed the measured gap by 0.3 eV on average."}, "notes": ["Whether the gap is direct is judged in the zone of the magnetic cell, which is twice as large as the crystal's primitive cell and folds its bands.", "Spin–orbit coupling, which is left out, splits a partly filled f shell, and may change this gap markedly.", "The remaining notes are on the crystal's structure and ground state.", "A partly filled 5f shell has several states in r²SCAN, and a calculation can end in one that is up to 0.1 eV per atom above the lowest, with another gap and another ranking of the magnetic orders.", "The ground state's moments on uranium are the spins alone, without the orbital moments that spin–orbit coupling brings. The real moments on uranium, and their order, may be quite different, or they may vanish.", "r²SCAN puts the filled 5f levels of uranium too high and the empty ones too low, so the real gap may be much wider than r²SCAN's.", "r²SCAN+rVV10 can choose the wrong magnetic order, or give one to a crystal that really has none."], "values": {"band_gap_eV": 0.93, "gap_type": "indirect", "least_direct_gap_eV": 1.4, "band_gap_with_spin_orbit_eV": null}, "structure": {"cell": {"a": 7.396, "b": 4.284, "c": 7.96, "beta": 107.95}, "sites": [["Sr", "1a", 0, 0, 0], ["In", "1f", 0, 0.5, 0.5], ["In", "1g", 0.5, 0, 0.5], ["U", "1e", 0.5, 0.5, 0], ["Se", "2m", 0.2815, 0, 0.7846], ["Se", "2n", 0.268, 0.5, 0.219]], "relaxed_in": "r²SCAN+rVV10", "starting_structure": "a calculated one from the Alexandria database"}, "ground_state": {"method": "r²SCAN+rVV10", "program": "dft", "energy_above_hull_meV_per_atom": 109, "band_gap_eV": 0.39, "band_gap_with_spin_orbit_eV": 0.29, "magnetic_order": "antiferromagnetic"}, "notes_on_the_results": {"notes": ["HSE06 with spin–orbit coupling isn't set up here for magnets. The change that the coupling makes in r²SCAN+rVV10 would leave a gap of 0.83 eV, but what it does to this partly filled shell there needn't hold in HSE06."]}, "run_times": {"this_property": ["HSE06 single point with band energies, 2 runs (16 atoms, 18 k-points, bands at 8 k-points, spin-polarised): 22 to 63 min each on 16 vCPUs (Intel Xeon).", "PBEsol+U single point, 2 runs (16 atoms, 6 k-points, spin-polarised): 17 s to 3.6 min each on 4 vCPUs (Intel Xeon).", "PBEsol+U search for the lowest filling of the orbitals (16 atoms, 6 k-points, spin-polarised, light settings): 8.8 min on 4 vCPUs (Intel Xeon).", "Together these used 23 vCPU-hours."]}}